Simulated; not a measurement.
{"formula": "Ca6Ge2O", "space_group": "Fm-3m", "property": "band gap under pressure", "method": {"name": "r²SCAN, from cells of slightly less and more volume with the shape and atoms relaxed, at 0 K", "program": "dft", "known_error": "In our tests of r²SCAN on nine mostly stiff crystals without moments, the gap's dE/d ln V was on average 1.0 eV from the measured one and its dE/dP 7 meV per GPa, though a soft crystal's error per GPa can be many times that."}, "caution": "Some of these results are doubtful; see the notes after them.", "values": {"gap_slope_with_pressure_meV_per_GPa": -19.7, "gap_slope_with_log_volume_eV": 0.91, "least_direct_gap_slope_with_log_volume_eV": 1.37, "hydrostatic_bulk_modulus_GPa": 46.1}, "structure": {"cell": {"a": 9.562}, "sites": [["Ca", "24e", 0.2461, 0, 0], ["Ge", "8c", 0.25, 0.25, 0.25], ["O", "4a", 0, 0, 0]], "relaxed_in": "r²SCAN", "starting_structure": "a calculated one from the Materials Project"}, "ground_state": {"method": "r²SCAN", "program": "dft", "energy_above_hull_meV_per_atom": 90, "band_gap_eV": 0.54, "magnetic_order": "none"}, "notes_on_the_results": {"notes": ["With 2% less and more volume (steps of 0.02 in ln V), and the shape and atoms relaxed, the pressure changes by +0.96 and −0.89 GPa, which is a bulk modulus of 46.1 GPa.", "The r²SCAN gap changes by −19 meV when squeezed and by +18 meV when stretched, so dE/d ln V is 0.91 eV and dE/dP is −19.7 meV per GPa.", "The least direct gap changes by −28 meV when squeezed and by +26 meV when stretched, so its dE/d ln V is 1.37 eV and its dE/dP is −29.6 meV per GPa.", "A slope of under 1 eV in the volume is within the method's error, so even its sign is unsure.", "The remaining notes are on the crystal's structure and ground state.", "Another structure of this formula, one from Alexandria in space group P2_1/c, lies 25 meV per atom below the crystal.", "At its size, the gap in r²SCAN is typically 20 to 40% too narrow, by our tests, and can be under half the real one."]}, "run_times": {"this_property": ["r²SCAN relaxation in a fixed cell, 3 runs (9 atoms, 6×6×6 k-mesh): from 9 s (2 steps) to 13 s (3 steps) on 4 vCPUs (AMD EPYC), summing to 35 s.", "r²SCAN single point with band energies, 3 runs (9 atoms, 5×5×5 k-mesh, bands at 24 k-points): 7 to 8 s each on 4 vCPUs (AMD EPYC), summing to 22 s.", "Together these used 3.8 vCPU-minutes."]}}